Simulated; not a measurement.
{"formula": "MgMn3Ru3As4", "space_group": "P-6m2", "property": "electric field gradients and quadrupole couplings", "method": {"name": "r²SCAN", "program": "dft", "known_error": "In our tests on 74 crystals, none a known magnet or with a U, 83 quadrupole couplings lay typically 10% from the measured ones, but small ones can be far off, and in four salts with nearly degenerate d orbitals Fe's Mössbauer splittings were mostly 1.6 to 3 times too large."}, "notes": ["The gradients are for atoms at rest. Vzz is the tensor's principal value of largest size. A coupling is the size of eQVzz/h, for the isotope's tabulated quadrupole moment Q (Stone, IAEA, INDC(NDS)-0833, 2021). A site's number counts its element's sites in the structure's order.", "The gradients are those of the magnetic state, whose order, uneven filling of the orbitals or slight distortion can give a site a gradient or an asymmetry that the structure's symmetry forbids. Where it makes a site's atoms differ, the largest is given. An NQR line leaves out the hyperfine field of that order, which would split it.", "The remaining notes are on the crystal's structure and ground state.", "r²SCAN can give a metal moments that are too large, or that the real one lacks, and can choose the wrong order."], "caution": "Some of these results are doubtful; see the notes after them.", "structure": {"cell": {"a": 7.388, "c": 3.571}, "sites": [["Mg", "1a", 0, 0, 0], ["Mn", "3j", 0.5408, 0.4592, 0], ["Ru", "3k", 0.2012, 0.7988, 0.5], ["As", "1c", "1/3", "2/3", 0], ["As", "3k", 0.8245, 0.1755, 0.5]], "relaxed_in": "r²SCAN", "starting_structure": "a calculated one from the Open Quantum Materials Database"}, "values": {"sites": {"Mg": {"Vzz_1e21_V_per_m2": 0.39, "asymmetry": 0.0, "isotope": "25Mg", "quadrupole_coupling_size_MHz": 1.88, "highest_NQR_line_MHz": 0.563}, "Mn": {"Vzz_1e21_V_per_m2": -3.58, "asymmetry": 0.16, "isotope": "55Mn", "quadrupole_coupling_size_MHz": 28.6, "highest_NQR_line_MHz": 8.53}, "Ru": {"Vzz_1e21_V_per_m2": 4.77, "asymmetry": 0.95, "isotope": "101Ru", "quadrupole_coupling_size_MHz": 53.1, "highest_NQR_line_MHz": 14.2}, "As1": {"Vzz_1e21_V_per_m2": -5.91, "asymmetry": 0.0, "Vzz_axis": "along c", "isotope": "75As", "quadrupole_coupling_size_MHz": 44.5, "highest_NQR_line_MHz": 22.2}, "As2": {"Vzz_1e21_V_per_m2": -6.63, "asymmetry": 0.19, "Vzz_axis": "at right angles to c", "isotope": "75As", "quadrupole_coupling_size_MHz": 49.9, "highest_NQR_line_MHz": 25.1}}}, "ground_state": {"method": "r²SCAN", "program": "dft", "energy_above_hull_meV_per_atom": 59, "magnetic_order": "ferromagnetic"}, "notes_on_the_results": {"notes": ["By Löwdin's projections, As1's p orbital along the axis of Vzz holds 1.19 electrons, and the two across it 1.21 each on average; As2's p orbital along the axis of Vzz holds 1.32 electrons, and the two across it 1.32 each on average. These counts move charge from anions to cations, so they compare only between sites with like neighbours, and to about 0.03 electron. In our tests an imbalance of under 0.2 electron followed the gradient poorly.", "At Mg, Mn and Ru, a coarser mesh of k-points may change the gradient by up to a quarter, or by 0.04 × 10²¹ V/m² where it is small.", "Where the asymmetry is near 1, Vzz's sign and axis say little."]}, "run_times": {"this_property": ["r²SCAN single point with electric field gradients, 2 runs (11 atoms, spin-polarised): 40 s (686 k-points) and 1.8 min (1,458 k-points) on 16 vCPUs (AMD EPYC).", "r²SCAN single point (11 atoms, 784 k-points, spin-polarised): 74 s on 16 vCPUs (AMD EPYC).", "Together these used 58 vCPU-minutes."]}}